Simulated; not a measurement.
{"formula": "Ag5(PO4)Se", "space_group": "P4/nmm", "property": "point defect", "of": {"defect": "O on Se's site"}, "method": {"name": "HSE06 supercell at one k-point, with the atoms held where r²SCAN left them after a search in PBEsol, and corrected for its size", "program": "VASP 6.6.1, with our DFT code for the band gap and the permittivities, and pydefect 0.10.1 for the correction"}, "notes": ["Charges from +2 to −2 were calculated, in a supercell of 66 atoms whose images lie 9.7 Å apart. There, at one mean-value k-point, away from Γ, VASP relaxed 19 defect structures with PBEsol, and then, with r²SCAN, the best at each charge that the defect held. A relaxation stops, often at its first step in the second functional, once it is predicted to gain under 4 meV more in the first or 8 meV in the second, and that gain is counted. One that runs out of steps may have up to 50 meV left. The size correction (after Kumagai and Oba) uses a static permittivity of 10.4 to 15.1 by axis.", "An electron that might trap itself beside it wasn't sought. Only the nearest neighbours are listed, so longer bonds may be left out.", "The remaining notes are on the crystal's structure and ground state.", "r²SCAN puts Cu's and Ag's filled d levels too high, so such a compound's gap is typically 0.8 to 1.5 eV too narrow, and can close."], "caution": "Some of these results are doubtful; see the notes after them.", "structure": {"origin_choice": 2, "cell": {"a": 6.872, "c": 7.29}, "sites": [["Ag", "2c", 0.25, 0.25, 0.0308], ["Ag", "8j", 0.032, 0.032, 0.3053], ["P", "2a", 0.75, 0.25, 0], ["O", "8i", 0.25, 0.5656, 0.8775], ["Se", "2c", 0.25, 0.25, 0.5082]], "relaxed_in": "r²SCAN", "starting_structure": "a calculated one from the Materials Project"}, "values": {"host_band_gap_eV": 1.35, "stable_charges": [0, -1], "transition_levels": [{"charges": "0/-1", "above_valence_band_eV": 1.27, "below_conduction_band_eV": 0.08}]}, "ground_state": {"method": "r²SCAN", "program": "our DFT code", "energy_above_hull_meV_per_atom": 0, "magnetic_order": "none"}, "notes_on_the_results": {"notes": ["VASP then ran HSE06 on three of the defect's structures and on the perfect cell, with the atoms held. Those are the states that were stable in r²SCAN or might become so, and the hybrid hasn't tested any other charge. The valence-band top is the perfect cell's highest level, moved by r²SCAN's step from its k-point to the true top, and the gap of 1.4 eV is HSE06's by our DFT code.", "As the Fermi level rises through the gap, the defect's charge goes from 0 to −1. (0/−1) lies 1.27 eV above the valence-band top and 0.08 eV below the conduction-band bottom. No positive state was found to be stable in the gap.", "Counting from the valence-band top, the study from r²SCAN's energies, in the same gap, has (0/−1) at 1.22 eV.", "At a charge of 0, it has 4 Ag at 2.05 to 2.54 Å, where Se had 8 Ag at 2.58 to 3.06 Å (of which 4 Ag are now 3.15 to 3.74 Å away), and lies 1.0 Å off the site. At a charge of −1, with one unpaired electron and 38% of the atoms' spin on one O, it has 5 Ag at 2.15 to 2.42 Å, where Se had 8 Ag at 2.58 to 3.06 Å (of which 3 Ag are now 3.41 to 3.82 Å away), and lies 1.1 Å off the site, and one Ag atom has moved 1.5 Å towards the defect's site.", "The level (0/−1) lies so near the conduction-band bottom that the charge −1 may not be stable."], "on_the_method": {"known_error": "This sort of defect wasn't checked systematically, but donors' levels deeper than 0.1 eV were 0.3 eV from measured ones on average, and anion vacancies' 0.5 eV."}}, "run_times": {"this_property": ["Our DFT code, r²SCAN single point (22 atoms, 36 k-points): 24 s on 4 vCPUs (Intel Xeon).", "Our DFT code, HSE06 single point with band energies (22 atoms, 54 k-points, bands at 1 k-point): 3.4 min on 16 vCPUs (Intel Xeon).", "Our DFT code, r²SCAN single point with band energies (22 atoms, 54 k-points, bands at 4 k-points): 37 s on 4 vCPUs (Intel Xeon).", "Our DFT code, r²SCAN DFPT Γ-point phonons, permittivity and Born charges with their ground state (22 atoms, 5×5×5 k-mesh, 8×8×8 k-mesh for the density and further k-points of its own for the field's response): 18 s on one H100 GPU.", "pydefect, finite-size charge corrections, 20 runs: 2 to 4 s each on 4 vCPUs, summing to 42 s.", "Its runs, timed or not, include those on the perfect crystal, and the semilocal search for the defect's structures."]}}